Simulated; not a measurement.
{"formula": "Rb2Hg2SnBr8", "space_group": "C2/m", "property": "electric field gradients and quadrupole couplings", "method": {"name": "r²SCAN+rVV10", "program": "dft", "known_error": "These runs use's own PAW data, which differ from the ground state's."}, "notes": ["The gradients are for atoms at rest. Vzz is the tensor's principal value of largest size. A coupling is the size of eQVzz/h, for the isotope's tabulated quadrupole moment Q (Stone, IAEA, INDC(NDS)-0833, 2021). A site's number counts its element's sites in the structure's order.", "Spin–orbit coupling is left out, which can move the gradients at and beside Hg and Sn. In our tests it moved some heavy elements' by next to nothing, and Bi's in Bi₂Se₃ by over half.", "We haven't compared a gradient at Hg with measurement, so the known error doesn't cover it.", "The remaining notes are on the crystal's structure and ground state.", "The gap of a halide in r²SCAN+rVV10 is typically 25 to 35% too narrow, by our tests."], "caution": "Some of these results are doubtful; see the notes after them.", "values": {"sites": {"Rb": {"Vzz_1e21_V_per_m2": 1.42, "asymmetry": 0.99, "isotope": "87Rb", "quadrupole_coupling_size_MHz": 4.6, "highest_NQR_line_MHz": 2.65}, "Hg": {"Vzz_1e21_V_per_m2": -45.0, "asymmetry": 0.16, "Vzz_axis": "towards a neighbouring Br", "isotope": "201Hg", "quadrupole_coupling_size_MHz": 421, "highest_NQR_line_MHz": 212}, "Sn": {"Vzz_1e21_V_per_m2": 16.4, "asymmetry": 0.05}, "Br1": {"Vzz_1e21_V_per_m2": 38.8, "asymmetry": 0.44, "isotope": "79Br", "quadrupole_coupling_size_MHz": 290, "highest_NQR_line_MHz": 150}, "Br2": {"Vzz_1e21_V_per_m2": 48.9, "asymmetry": 0.05, "isotope": "79Br", "quadrupole_coupling_size_MHz": 365, "highest_NQR_line_MHz": 183}, "Br3": {"Vzz_1e21_V_per_m2": -9.74, "asymmetry": 0.51, "isotope": "79Br", "quadrupole_coupling_size_MHz": 72.7, "highest_NQR_line_MHz": 37.9}}}, "structure": {"cell": {"a": 12.003, "b": 7.66, "c": 9.76, "beta": 104.41}, "sites": [["Rb", "4i", 0.4112, 0, 0.1713], ["Hg", "4i", 0.1468, 0, 0.3815], ["Sn", "2a", 0, 0, 0], ["Br", "4i", 0.0676, 0, 0.7056], ["Br", "4i", 0.3534, 0, 0.502], ["Br", "8j", 0.1619, 0.2586, 0.1483]], "relaxed_in": "r²SCAN+rVV10", "starting_structure": "a calculated one, made by putting other elements into a structure from the Materials Project or the Crystallography Open Database and relaxing it with the learned potential PET-OMat"}, "ground_state": {"method": "r²SCAN+rVV10", "program": "dft", "energy_above_hull_meV_per_atom": 83, "magnetic_order": "none"}, "notes_on_the_results": {"notes": ["Where the asymmetry is near 1, Vzz's sign and axis say little.", "The remaining notes are on the crystal's structure and ground state.", "The crystal's relaxation moved far from the starting structure."]}, "run_times": {"this_property": ["r²SCAN+rVV10 single point with electric field gradients (13 atoms, 96 k-points): 38 s on 4 vCPUs (Intel Xeon)."]}}